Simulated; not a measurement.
{"formula": "Ti3SiC2", "space_group": "P6_3/mmc", "property": "the elastic constants, and the bulk, shear and Young's moduli", "method": {"name": "small strains, starting from the crystal as relaxed in r²SCAN+rVV10", "program": "our DFT code", "run_in": "r²SCAN+rVV10", "as_run": ["Our DFT code strained the relaxed crystal, in r²SCAN+rVV10."], "in_general": "The cell is strained slightly along each independent direction, its atoms are relaxed, and the elastic constants are read from the stresses, in the ground state's own method and magnetic order. The moduli are Hill's means for a dense polycrystal at 0 K. They say how a perfect crystal gives at first, and nothing of when it yields or breaks. Our DFT code, VASP or ABINIT gives the forces and stresses, and our own scripts fit the constants to them. Outside our DFT code they also relax the atoms, and they correct VASP's stress for its cutoff."}, "notes": ["Our DFT code strained the relaxed crystal, in r²SCAN+rVV10."], "values": {"bulk_modulus_in_GPa": 197, "shear_modulus_in_GPa": 151, "Young's_modulus_in_GPa": 360}, "structure": {"cell": {"a": 3.062, "c": 17.652}, "sites": [["Ti", "2a", 0, 0, 0], ["Ti", "4f", "1/3", "2/3", 0.135], ["Si", "2b", 0, 0, 0.25], ["C", "4f", "1/3", "2/3", 0.5725]], "relaxed_in": "r²SCAN+rVV10", "starting_structure": "a measured one from the Crystallography Open Database"}, "notes_on_the_results": {"notes": ["Elastic constants in GPa (atoms relaxed under strains of about 2%, x along a and y in the plane of a and b): C₁₁ = 388, C₁₂ = 92.5, C₁₃ = 108, C₃₃ = 379, C₄₄ = 162.", "A polycrystal, by Hill's mean: bulk modulus 197 GPa, shear modulus 151 GPa, Young's modulus 360 GPa, Poisson's ratio 0.20."]}, "run_times": {"this_calculation": ["Our DFT code, r²SCAN+rVV10 relaxation in a fixed cell for the elastic constants, 4 runs (12 atoms, 1,936 k-points): from 27 s (4 steps) to 2.0 min (5 steps) on 16 vCPUs, summing to 5.6 min."]}}